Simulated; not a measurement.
{"series": "On α-AlF₃(11-20), one Al atom takes one I after another", "what_changes": "their number", "about": "These values are gathered from the members' own records, and the series may have further members that aren't given here. A pair of members is compared in the methods that have both. The methods disagree on it if two put it in opposite orders, each by more than any stated margin, and it's otherwise too close to tell if one is within that margin. Signs are counted likewise. A percentage is null where the mean size is within the margin. Agreement between methods doesn't show that they're right.", "quantities": [{"quantity": "the energy to take up the last ligand from its acid, in eV", "methods_and_checks": ["A model of a step in thermal atomic layer etching. Materials and reagents are varied systematically, so this pair needn't be a known or workable etch. Each value is the energy of its equation's right side less the left, so a large positive one is a very unfavourable step. What isn't in square brackets is a gas. Each gas is the one written molecule, though some would condense or form dimers, as those of Al and Ga do strongly. Plane-wave PAW DFT, with no zero-point terms. Learned potentials proposed the structures, r²SCAN+rVV10 converged them, and any other method is a single point on those. RPBE has no dispersion term, so can put a state that dispersion binds, as it does a large adsorbed molecule, far too high. This sort missed our check against the temperatures at which chlorosilanes and TiCl₄ begin to etch fluoride powders, which tests only an order. Over 17 cases, the energy of an atom's whole removal from one flat face in r²SCAN+rVV10 put 28 of 38 like pairs (74%) in the measured order, where the mark was 75% and chance gives 50%. Those cases rest on seven slabs, and no other ligand or sort of surface was tested. With two or more ligands on the atom, one search alone can miss a far lower form. "], "members": [{"member": "1", "note": "[surface] + HI → [Al with 1 I] + HF.", "r²SCAN+rVV10": 0.36, "HSE06-D3(BJ)": 0.18, "rev-vdW-DF2": 0.38, "RPBE": 0.57, "ωB97M-V": 0.31}, {"member": "2", "note": "[Al with 1 I] + HI → [Al with 2 I] + HF. With 2 I, a ligand is mainly bonded to a neighbouring Al atom. By a learned potential, the surface with 2 I on its Al atom and 2 F fewer is metastable by about 0.8 eV.", "r²SCAN+rVV10": 0.93, "HSE06-D3(BJ)": 0.74, "rev-vdW-DF2": 0.95, "RPBE": 1.25, "ωB97M-V": 0.9}, {"member": "3", "note": "[Al with 2 I] + HI → [Al with 3 I] + HF. With 2 I, a ligand is mainly bonded to a neighbouring Al atom. With 3 I, a ligand is mainly bonded to a neighbouring Al atom. By a learned potential, the surface with 3 I on its Al atom and 3 F fewer is metastable by about 1.3 eV.", "r²SCAN+rVV10": 0.78, "HSE06-D3(BJ)": 0.47, "rev-vdW-DF2": 0.75, "RPBE": 0.95, "ωB97M-V": 0.68}], "agreement": {"margin": 0.03, "all methods but RPBE": {"on_each_member's_sign": {"agree": 3, "disagree": 0}, "on_each_pair's_order": {"agree": 3, "disagree": 0}}, "all methods": {"on_each_member's_sign": {"agree": 3, "disagree": 0}, "on_each_pair's_order": {"agree": 3, "disagree": 0}}, "HSE06-D3(BJ) against r²SCAN+rVV10": {"on_each_member's_sign": {"agree": 3, "disagree": 0}, "on_each_pair's_order": {"agree": 3, "disagree": 0}, "mean_difference": -0.227, "mean_absolute_difference_as_percent_of_the_mean_size": 32.9, "mean_absolute_difference_in_changes_between_members_as_percent_of_their_mean_size": 22.8}, "rev-vdW-DF2 against r²SCAN+rVV10": {"on_each_member's_sign": {"agree": 3, "disagree": 0}, "on_each_pair's_order": {"agree": 3, "disagree": 0}, "mean_difference": 0.00333, "mean_absolute_difference_as_percent_of_the_mean_size": 3.4, "mean_absolute_difference_in_changes_between_members_as_percent_of_their_mean_size": 8.8}, "ωB97M-V against r²SCAN+rVV10": {"on_each_member's_sign": {"agree": 3, "disagree": 0}, "on_each_pair's_order": {"agree": 3, "disagree": 0}, "mean_difference": -0.06, "mean_absolute_difference_as_percent_of_the_mean_size": 8.7, "mean_absolute_difference_in_changes_between_members_as_percent_of_their_mean_size": 12.3}, "RPBE against r²SCAN+rVV10": {"on_each_member's_sign": {"agree": 3, "disagree": 0}, "on_each_pair's_order": {"agree": 3, "disagree": 0}, "mean_difference": 0.233, "mean_absolute_difference_as_percent_of_the_mean_size": 33.8, "mean_absolute_difference_in_changes_between_members_as_percent_of_their_mean_size": 26.3}}}, {"quantity": "the energy for the atom to leave with its ligands, in eV", "methods_and_checks": ["A model of a step in thermal atomic layer etching. Materials and reagents are varied systematically, so this pair needn't be a known or workable etch. Each value is the energy of its equation's right side less the left, so a large positive one is a very unfavourable step. What isn't in square brackets is a gas. Each gas is the one written molecule, though some would condense or form dimers, as those of Al and Ga do strongly. Plane-wave PAW DFT, with no zero-point terms. Learned potentials proposed the structures, r²SCAN+rVV10 converged them, and any other method is a single point on those. RPBE has no dispersion term, so can put a state that dispersion binds, as it does a large adsorbed molecule, far too high. This sort missed our check against the temperatures at which chlorosilanes and TiCl₄ begin to etch fluoride powders, which tests only an order. Over 17 cases, the energy of an atom's whole removal from one flat face in r²SCAN+rVV10 put 28 of 38 like pairs (74%) in the measured order, where the mark was 75% and chance gives 50%. Those cases rest on seven slabs, and no other ligand or sort of surface was tested. With two or more ligands on the atom, one search alone can miss a far lower form. "], "members": [{"member": "1", "note": "[Al with 1 I] → [vacancy] + AlF₂I. In r²SCAN+rVV10 the vacancy can heal by 0.9 eV.", "r²SCAN+rVV10": 4.24, "HSE06-D3(BJ)": 3.94, "rev-vdW-DF2": 3.49, "RPBE": 1.94, "ωB97M-V": 4.07}, {"member": "2", "note": "[Al with 2 I] → [vacancy] + AlFI₂. With 2 I, a ligand is mainly bonded to a neighbouring Al atom. By a learned potential, the surface with 2 I on its Al atom and 2 F fewer is metastable by about 0.8 eV. In r²SCAN+rVV10 the vacancy can heal by 0.9 eV.", "r²SCAN+rVV10": 3.63, "HSE06-D3(BJ)": 3.4, "rev-vdW-DF2": 2.88, "RPBE": 0.97, "ωB97M-V": 3.5}, {"member": "3", "note": "[Al with 3 I] → [vacancy] + AlI₃. With 3 I, a ligand is mainly bonded to a neighbouring Al atom. By a learned potential, the surface with 3 I on its Al atom and 3 F fewer is metastable by about 1.3 eV. In r²SCAN+rVV10 the vacancy can heal by 0.9 eV.", "r²SCAN+rVV10": 3.17, "HSE06-D3(BJ)": 3.08, "rev-vdW-DF2": 2.45, "RPBE": 0.29, "ωB97M-V": 3.13}], "agreement": {"margin": 0.03, "all methods but RPBE": {"on_each_member's_sign": {"agree": 3, "disagree": 0}, "on_each_pair's_order": {"agree": 3, "disagree": 0}}, "all methods": {"on_each_member's_sign": {"agree": 3, "disagree": 0}, "on_each_pair's_order": {"agree": 3, "disagree": 0}}, "HSE06-D3(BJ) against r²SCAN+rVV10": {"on_each_member's_sign": {"agree": 3, "disagree": 0}, "on_each_pair's_order": {"agree": 3, "disagree": 0}, "mean_difference": -0.207, "mean_absolute_difference_as_percent_of_the_mean_size": 5.6, "mean_absolute_difference_in_changes_between_members_as_percent_of_their_mean_size": 19.6}, "rev-vdW-DF2 against r²SCAN+rVV10": {"on_each_member's_sign": {"agree": 3, "disagree": 0}, "on_each_pair's_order": {"agree": 3, "disagree": 0}, "mean_difference": -0.74, "mean_absolute_difference_as_percent_of_the_mean_size": 20.1, "mean_absolute_difference_in_changes_between_members_as_percent_of_their_mean_size": 2.8}, "ωB97M-V against r²SCAN+rVV10": {"on_each_member's_sign": {"agree": 3, "disagree": 0}, "on_each_pair's_order": {"agree": 3, "disagree": 0}, "mean_difference": -0.113, "mean_absolute_difference_as_percent_of_the_mean_size": 3.1, "mean_absolute_difference_in_changes_between_members_as_percent_of_their_mean_size": 12.1}, "RPBE against r²SCAN+rVV10": {"on_each_member's_sign": {"agree": 3, "disagree": 0}, "on_each_pair's_order": {"agree": 3, "disagree": 0}, "mean_difference": -2.61, "mean_absolute_difference_as_percent_of_the_mean_size": 71.0, "mean_absolute_difference_in_changes_between_members_as_percent_of_their_mean_size": 54.2}}}, {"quantity": "the energy of the whole removal from this site, in eV", "methods_and_checks": ["A model of a step in thermal atomic layer etching. Materials and reagents are varied systematically, so this pair needn't be a known or workable etch. Each value is the energy of its equation's right side less the left, so a large positive one is a very unfavourable step. What isn't in square brackets is a gas. Each gas is the one written molecule, though some would condense or form dimers, as those of Al and Ga do strongly. Plane-wave PAW DFT, with no zero-point terms. Learned potentials proposed the structures, r²SCAN+rVV10 converged them, and any other method is a single point on those. RPBE has no dispersion term, so can put a state that dispersion binds, as it does a large adsorbed molecule, far too high. This sort missed our check against the temperatures at which chlorosilanes and TiCl₄ begin to etch fluoride powders, which tests only an order. Over 17 cases, the energy of an atom's whole removal from one flat face in r²SCAN+rVV10 put 28 of 38 like pairs (74%) in the measured order, where the mark was 75% and chance gives 50%. Those cases rest on seven slabs, and no other ligand or sort of surface was tested. With two or more ligands on the atom, one search alone can miss a far lower form. "], "members": [{"member": "1", "note": "[surface] + HI → [vacancy] + AlF₂I + HF. In r²SCAN+rVV10 the vacancy can heal by 0.9 eV.", "r²SCAN+rVV10": 4.6, "HSE06-D3(BJ)": 4.12, "rev-vdW-DF2": 3.87, "RPBE": 2.51, "ωB97M-V": 4.38}, {"member": "2", "note": "[surface] + 2 HI → [vacancy] + AlFI₂ + 2 HF. In r²SCAN+rVV10 the vacancy can heal by 0.9 eV.", "r²SCAN+rVV10": 4.92, "HSE06-D3(BJ)": 4.32, "rev-vdW-DF2": 4.21, "RPBE": 2.79, "ωB97M-V": 4.71}, {"member": "3", "note": "[surface] + 3 HI → [vacancy] + AlI₃ + 3 HF. In r²SCAN+rVV10 the vacancy can heal by 0.9 eV.", "r²SCAN+rVV10": 5.24, "HSE06-D3(BJ)": 4.47, "rev-vdW-DF2": 4.53, "RPBE": 3.06, "ωB97M-V": 5.02}], "agreement": {"margin": 0.03, "all methods but RPBE": {"on_each_member's_sign": {"agree": 3, "disagree": 0}, "on_each_pair's_order": {"agree": 3, "disagree": 0}}, "all methods": {"on_each_member's_sign": {"agree": 3, "disagree": 0}, "on_each_pair's_order": {"agree": 3, "disagree": 0}}, "HSE06-D3(BJ) against r²SCAN+rVV10": {"on_each_member's_sign": {"agree": 3, "disagree": 0}, "on_each_pair's_order": {"agree": 3, "disagree": 0}, "mean_difference": -0.617, "mean_absolute_difference_as_percent_of_the_mean_size": 12.5, "mean_absolute_difference_in_changes_between_members_as_percent_of_their_mean_size": 45.3}, "rev-vdW-DF2 against r²SCAN+rVV10": {"on_each_member's_sign": {"agree": 3, "disagree": 0}, "on_each_pair's_order": {"agree": 3, "disagree": 0}, "mean_difference": -0.717, "mean_absolute_difference_as_percent_of_the_mean_size": 14.6, "mean_absolute_difference_in_changes_between_members_as_percent_of_their_mean_size": 3.1}, "ωB97M-V against r²SCAN+rVV10": {"on_each_member's_sign": {"agree": 3, "disagree": 0}, "on_each_pair's_order": {"agree": 3, "disagree": 0}, "mean_difference": -0.217, "mean_absolute_difference_as_percent_of_the_mean_size": 4.4, "mean_absolute_difference_in_changes_between_members_as_percent_of_their_mean_size": 1.6}, "RPBE against r²SCAN+rVV10": {"on_each_member's_sign": {"agree": 3, "disagree": 0}, "on_each_pair's_order": {"agree": 3, "disagree": 0}, "mean_difference": -2.13, "mean_absolute_difference_as_percent_of_the_mean_size": 43.4, "mean_absolute_difference_in_changes_between_members_as_percent_of_their_mean_size": 14.1}}}, {"quantity": "the energy of the whole removal from the bulk crystal, in eV", "methods_and_checks": ["A model of a step in thermal atomic layer etching. Materials and reagents are varied systematically, so this pair needn't be a known or workable etch. Each value is the energy of its equation's right side less the left, so a large positive one is a very unfavourable step. What isn't in square brackets is a gas. Each gas is the one written molecule, though some would condense or form dimers, as those of Al and Ga do strongly. Plane-wave PAW DFT, with no zero-point terms. Learned potentials proposed the structures, r²SCAN+rVV10 converged them, and any other method is a single point on those. RPBE has no dispersion term, so can put a state that dispersion binds, as it does a large adsorbed molecule, far too high. This sort missed our check against the temperatures at which chlorosilanes and TiCl₄ begin to etch fluoride powders, which tests only an order. Over 17 cases, the energy of an atom's whole removal from one flat face in r²SCAN+rVV10 put 28 of 38 like pairs (74%) in the measured order, where the mark was 75% and chance gives 50%. Those cases rest on seven slabs, and no other ligand or sort of surface was tested. With two or more ligands on the atom, one search alone can miss a far lower form. "], "members": [{"member": "1", "note": "[Al's share of the crystal] + HI → AlF₂I + HF.", "r²SCAN+rVV10": 3.75, "HSE06-D3(BJ)": 3.35, "rev-vdW-DF2": 3.18, "RPBE": 2.09, "ωB97M-V": 3.58}, {"member": "2", "note": "[Al's share of the crystal] + 2 HI → AlFI₂ + 2 HF.", "r²SCAN+rVV10": 4.07, "HSE06-D3(BJ)": 3.54, "rev-vdW-DF2": 3.52, "RPBE": 2.37, "ωB97M-V": 3.91}, {"member": "3", "note": "[Al's share of the crystal] + 3 HI → AlI₃ + 3 HF.", "r²SCAN+rVV10": 4.39, "HSE06-D3(BJ)": 3.7, "rev-vdW-DF2": 3.84, "RPBE": 2.64, "ωB97M-V": 4.22}], "agreement": {"margin": 0.03, "all methods but RPBE": {"on_each_member's_sign": {"agree": 3, "disagree": 0}, "on_each_pair's_order": {"agree": 3, "disagree": 0}}, "all methods": {"on_each_member's_sign": {"agree": 3, "disagree": 0}, "on_each_pair's_order": {"agree": 3, "disagree": 0}}, "HSE06-D3(BJ) against r²SCAN+rVV10": {"on_each_member's_sign": {"agree": 3, "disagree": 0}, "on_each_pair's_order": {"agree": 3, "disagree": 0}, "mean_difference": -0.54, "mean_absolute_difference_as_percent_of_the_mean_size": 13.3, "mean_absolute_difference_in_changes_between_members_as_percent_of_their_mean_size": 45.3}, "rev-vdW-DF2 against r²SCAN+rVV10": {"on_each_member's_sign": {"agree": 3, "disagree": 0}, "on_each_pair's_order": {"agree": 3, "disagree": 0}, "mean_difference": -0.557, "mean_absolute_difference_as_percent_of_the_mean_size": 13.7, "mean_absolute_difference_in_changes_between_members_as_percent_of_their_mean_size": 3.1}, "ωB97M-V against r²SCAN+rVV10": {"on_each_member's_sign": {"agree": 3, "disagree": 0}, "on_each_pair's_order": {"agree": 3, "disagree": 0}, "mean_difference": -0.167, "mean_absolute_difference_as_percent_of_the_mean_size": 4.1, "mean_absolute_difference_in_changes_between_members_as_percent_of_their_mean_size": 1.6}, "RPBE against r²SCAN+rVV10": {"on_each_member's_sign": {"agree": 3, "disagree": 0}, "on_each_pair's_order": {"agree": 3, "disagree": 0}, "mean_difference": -1.7, "mean_absolute_difference_as_percent_of_the_mean_size": 41.9, "mean_absolute_difference_in_changes_between_members_as_percent_of_their_mean_size": 14.1}}}, {"quantity": "the energy to take up the last ligand from another reagent, in eV", "methods_and_checks": ["A model of a step in thermal atomic layer etching. Materials and reagents are varied systematically, so this pair needn't be a known or workable etch. Each value is the energy of its equation's right side less the left, so a large positive one is a very unfavourable step. What isn't in square brackets is a gas. Each gas is the one written molecule, though some would condense or form dimers, as those of Al and Ga do strongly. Plane-wave PAW DFT, with no zero-point terms. Learned potentials proposed the structures, r²SCAN+rVV10 converged them, and any other method is a single point on those. RPBE has no dispersion term, so can put a state that dispersion binds, as it does a large adsorbed molecule, far too high. This sort missed our check against the temperatures at which chlorosilanes and TiCl₄ begin to etch fluoride powders, which tests only an order. Over 17 cases, the energy of an atom's whole removal from one flat face in r²SCAN+rVV10 put 28 of 38 like pairs (74%) in the measured order, where the mark was 75% and chance gives 50%. Those cases rest on seven slabs, and no other ligand or sort of surface was tested. With two or more ligands on the atom, one search alone can miss a far lower form. "], "members": [{"member": "1", "note": "[surface] + SiI₄ → [Al with 1 I] + SiFI₃.", "r²SCAN+rVV10": -0.21, "HSE06-D3(BJ)": -0.19, "rev-vdW-DF2": -0.12, "RPBE": 0.09, "ωB97M-V": -0.27}, {"member": "2", "note": "[Al with 1 I] + SiI₄ → [Al with 2 I] + SiFI₃. With 2 I, a ligand is mainly bonded to a neighbouring Al atom. By a learned potential, the surface with 2 I on its Al atom and 2 F fewer is metastable by about 0.8 eV.", "r²SCAN+rVV10": 0.36, "HSE06-D3(BJ)": 0.37, "rev-vdW-DF2": 0.45, "RPBE": 0.77, "ωB97M-V": 0.33}, {"member": "3", "note": "[Al with 2 I] + SiI₄ → [Al with 3 I] + SiFI₃. With 2 I, a ligand is mainly bonded to a neighbouring Al atom. With 3 I, a ligand is mainly bonded to a neighbouring Al atom. By a learned potential, the surface with 3 I on its Al atom and 3 F fewer is metastable by about 1.3 eV.", "r²SCAN+rVV10": 0.21, "HSE06-D3(BJ)": 0.1, "rev-vdW-DF2": 0.25, "RPBE": 0.46, "ωB97M-V": 0.11}], "agreement": {"margin": 0.03, "all methods but RPBE": {"on_each_member's_sign": {"agree": 3, "disagree": 0}, "on_each_pair's_order": {"agree": 3, "disagree": 0}}, "all methods": {"on_each_member's_sign": {"agree": 2, "disagree": 1}, "on_each_pair's_order": {"agree": 3, "disagree": 0}}, "HSE06-D3(BJ) against r²SCAN+rVV10": {"on_each_member's_sign": {"agree": 3, "disagree": 0}, "on_each_pair's_order": {"agree": 3, "disagree": 0}, "mean_difference": -0.0267, "mean_absolute_difference_as_percent_of_the_mean_size": 17.9, "mean_absolute_difference_in_changes_between_members_as_percent_of_their_mean_size": 22.8}, "rev-vdW-DF2 against r²SCAN+rVV10": {"on_each_member's_sign": {"agree": 3, "disagree": 0}, "on_each_pair's_order": {"agree": 3, "disagree": 0}, "mean_difference": 0.0733, "mean_absolute_difference_as_percent_of_the_mean_size": 28.2, "mean_absolute_difference_in_changes_between_members_as_percent_of_their_mean_size": 8.8}, "ωB97M-V against r²SCAN+rVV10": {"on_each_member's_sign": {"agree": 3, "disagree": 0}, "on_each_pair's_order": {"agree": 3, "disagree": 0}, "mean_difference": -0.0633, "mean_absolute_difference_as_percent_of_the_mean_size": 24.4, "mean_absolute_difference_in_changes_between_members_as_percent_of_their_mean_size": 12.3}, "RPBE against r²SCAN+rVV10": {"on_each_member's_sign": {"agree": 2, "disagree": 1}, "on_each_pair's_order": {"agree": 3, "disagree": 0}, "mean_difference": 0.32, "mean_absolute_difference_as_percent_of_the_mean_size": 123.1, "mean_absolute_difference_in_changes_between_members_as_percent_of_their_mean_size": 28.1}}}, {"quantity": "the energy of the whole removal from this site by that reagent, in eV", "methods_and_checks": ["A model of a step in thermal atomic layer etching. Materials and reagents are varied systematically, so this pair needn't be a known or workable etch. Each value is the energy of its equation's right side less the left, so a large positive one is a very unfavourable step. What isn't in square brackets is a gas. Each gas is the one written molecule, though some would condense or form dimers, as those of Al and Ga do strongly. Plane-wave PAW DFT, with no zero-point terms. Learned potentials proposed the structures, r²SCAN+rVV10 converged them, and any other method is a single point on those. RPBE has no dispersion term, so can put a state that dispersion binds, as it does a large adsorbed molecule, far too high. This sort missed our check against the temperatures at which chlorosilanes and TiCl₄ begin to etch fluoride powders, which tests only an order. Over 17 cases, the energy of an atom's whole removal from one flat face in r²SCAN+rVV10 put 28 of 38 like pairs (74%) in the measured order, where the mark was 75% and chance gives 50%. Those cases rest on seven slabs, and no other ligand or sort of surface was tested. With two or more ligands on the atom, one search alone can miss a far lower form. "], "members": [{"member": "1", "note": "[surface] + SiI₄ → [vacancy] + AlF₂I + SiFI₃. In r²SCAN+rVV10 the vacancy can heal by 0.9 eV.", "r²SCAN+rVV10": 4.03, "HSE06-D3(BJ)": 3.75, "rev-vdW-DF2": 3.37, "RPBE": 2.03, "ωB97M-V": 3.8}, {"member": "2", "note": "[surface] + 2 SiI₄ → [vacancy] + AlFI₂ + 2 SiFI₃. In r²SCAN+rVV10 the vacancy can heal by 0.9 eV.", "r²SCAN+rVV10": 3.78, "HSE06-D3(BJ)": 3.57, "rev-vdW-DF2": 3.21, "RPBE": 1.82, "ωB97M-V": 3.56}, {"member": "3", "note": "[surface] + 3 SiI₄ → [vacancy] + AlI₃ + 3 SiFI₃. In r²SCAN+rVV10 the vacancy can heal by 0.9 eV.", "r²SCAN+rVV10": 3.52, "HSE06-D3(BJ)": 3.35, "rev-vdW-DF2": 3.03, "RPBE": 1.61, "ωB97M-V": 3.3}], "agreement": {"margin": 0.03, "all methods but RPBE": {"on_each_member's_sign": {"agree": 3, "disagree": 0}, "on_each_pair's_order": {"agree": 3, "disagree": 0}}, "all methods": {"on_each_member's_sign": {"agree": 3, "disagree": 0}, "on_each_pair's_order": {"agree": 3, "disagree": 0}}, "HSE06-D3(BJ) against r²SCAN+rVV10": {"on_each_member's_sign": {"agree": 3, "disagree": 0}, "on_each_pair's_order": {"agree": 3, "disagree": 0}, "mean_difference": -0.22, "mean_absolute_difference_as_percent_of_the_mean_size": 5.8, "mean_absolute_difference_in_changes_between_members_as_percent_of_their_mean_size": 21.6}, "rev-vdW-DF2 against r²SCAN+rVV10": {"on_each_member's_sign": {"agree": 3, "disagree": 0}, "on_each_pair's_order": {"agree": 3, "disagree": 0}, "mean_difference": -0.573, "mean_absolute_difference_as_percent_of_the_mean_size": 15.2, "mean_absolute_difference_in_changes_between_members_as_percent_of_their_mean_size": 33.3}, "ωB97M-V against r²SCAN+rVV10": {"on_each_member's_sign": {"agree": 3, "disagree": 0}, "on_each_pair's_order": {"agree": 3, "disagree": 0}, "mean_difference": -0.223, "mean_absolute_difference_as_percent_of_the_mean_size": 5.9, "mean_absolute_difference_in_changes_between_members_as_percent_of_their_mean_size": 2.0}, "RPBE against r²SCAN+rVV10": {"on_each_member's_sign": {"agree": 3, "disagree": 0}, "on_each_pair's_order": {"agree": 3, "disagree": 0}, "mean_difference": -1.96, "mean_absolute_difference_as_percent_of_the_mean_size": 51.8, "mean_absolute_difference_in_changes_between_members_as_percent_of_their_mean_size": 17.6}}}]}